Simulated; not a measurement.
{"material": "amorphous HfSiO₄", "defect": "interstitial Al", "method": "These results are calculated by density functional theory, in the hybrid HSE06 unless a key names another functional. The film is modelled by 6 periodic cells, with no surface, which were chosen from 8 for a low energy, a wide gap and few dangling bonds. First the learned potential PET-MAD-S 1.6 quenched them from the melt at about 70 K/ps, with springs to keep hot anions from pairing. r²SCAN then aged each by keeping whichever of over 100 local disturbances lowered it, and r²SCAN+rVV10 relaxed it to zero stress. Plain r²SCAN then relaxed its atoms once more. Each site is a random hollow of a cell. The film only relaxes about the defect, and isn't melted or annealed with it, so an impurity that was there during growth may be bonded otherwise. The search can move the defect by a bond or more, and to another place at each charge. Our plane-wave PAW DFT code relaxed each charge at fixed volume and spin, first in r²SCAN (500 eV) from distorted starts and from the neighbouring charges' structures, and then in HSE06 (450 eV) from the best of those, at Γ. Spin–orbit coupling and zero-point motion are left out. Charged cells have Kumagai and Oba's correction, and vertical levels that of Gake et al., both in our own code, with the film's dielectric constants from perturbation theory in r²SCAN, at Γ in one to three of its cells.", "known_error": "In our tests, mostly on vacancies, H and main-group guests in oxides and nitrides, a site's thermodynamic level in HSE06 moved by 0.05 eV in VASP at the same structures (root mean square), by 0.2 in a cell four times as large, and by 0.2 with 60% more starts, which moved a mean of six sites by 0.1. Most hardly moved, and a few by 1 eV or more. Those starts moved HSE06's vertical levels by 0.4 eV, and formation energies in both HSE06 and r²SCAN by 0.2, apart from two sites in Si₃N₄. Where we compared them, HSE06's gaps of such cells lay from about 1.5 eV under measured ones (SiO₂ and AlN) to about 1 over (Nb₂O₅), so whether a level near an edge is in a real film's gap isn't settled.", "check_against_measurements": "In HSE06, eleven vertical levels in amorphous oxides were 0.9 eV from measured absorption, photoemission and detrapping energies (root mean square), which misses our bar of 0.6, though an absorption also has the attraction that these leave out. The error in a change was 1.2 eV, against 2.1 for predicting none. HSE06's thermodynamic levels in two silicate glasses failed against redox potentials in melts: under 80% of pairs were in order, and changes were worse than predicting none. A melt compensates each charge and these cells don't, and the errors follow the defect's charge, by about 1 eV for each unit.", "definitions": "A level is the Fermi level at which two relaxed charges are equal in energy, whatever barrier lies between them. A vertical level keeps the atoms of its first charge, and has no attraction between electron and hole. Each method's edges are its own highest filled and lowest empty levels of the same cell with nothing added. They can be tail states, and they and the film's own traps can lie on the miscoordinated atoms that a fast quench leaves. U is the level at which a charge gains an electron less that at which it loses one. It is given only at sites where every carrier is on or beside the defect, and the spin on the Al changes in both steps with no bond between anions made or broken, so its mean needn't be the difference of the mean levels. A carrier counts as spread if under about half of it lies in a sphere of 15 atoms' volume. So small a cell can't hold a shallow, hydrogen-like state. A state with no unpaired electron is spin-restricted. Each method has its own state of each charge, which is the lowest that it found, except that one with a spread carrier has to be 0.7 eV lower to count, and one with a carrier trapped elsewhere 0.5 eV. Charges that weren't tried can be lower, as the film itself can trap further carriers. A bond is any contact within 0.45 Å of the covalent radii's sum that no third atom bridges at over 80°. Formation energies have the Fermi level at the method's own valence edge, and exchange atoms with fcc Al. They leave out what the glass itself gained, where undoing the defect shows a gain. If the Al held all the change, its formal valence would be the charge. An atom's spin or share is that in its Voronoi cell.", "charges_tried": ["+3", "+2", "+1"], "site": "2 of 6", "place_angstrom": [4.46, 2.13, 4.13], "the_host_cells_atoms_by_number_of_bonds_in_r2scan": {"Hf": {"5": 3, "6": 8, "7": 5, "8": 2}, "O": {"2": 35, "3": 32, "4": 5}, "Si": {"4": 18}}, "structure_before_relaxing_made_from_the_r2scan_host": {"lattice_angstrom": [[11.216, -0.168, -0.146], [-0.168, 11.274, -0.493], [-0.139, -0.49, 11.715]], "positions_angstrom": {"Hf1": [1.93, 1.25, 8.39], "Hf2": [2.91, 9.06, 1.54], "Hf3": [10.09, 8.39, 4.92], "Hf4": [0.16, 4.84, 1.02], "Hf5": [9.53, 5.81, 10.0], "Hf6": [2.87, 10.13, 9.76], "Hf7": [6.29, 4.38, 2.33], "Hf8": [3.73, 6.86, 9.02], "Hf9": [10.75, 9.46, 1.72], "Hf10": [5.75, 0.67, 1.84], "Hf11": [1.45, 8.65, 7.02], "Hf12": [9.83, 2.53, 3.53], "Hf13": [9.43, 9.12, 8.58], "Hf14": [6.83, 5.53, 8.17], "Hf15": [1.08, 7.36, 10.75], "Hf16": [6.08, 7.21, 0.32], "Hf17": [0.97, 0.13, 5.03], "Hf18": [6.47, 8.53, 9.3], "O19": [9.74, 5.62, 2.14], "O20": [7.27, 0.01, 6.18], "O21": [1.06, 9.47, 5.3], "O22": [1.35, 10.7, 2.19], "O23": [5.61, 6.73, 10.04], "O24": [9.31, 8.12, 2.23], "O25": [11.22, 6.27, -0.28], "O26": [7.49, 9.39, 7.6], "O27": [4.58, 8.04, 1.12], "O28": [2.6, 1.83, 1.89], "O29": [9.45, 2.21, 8.17], "O30": [4.78, 4.81, 3.42], "O31": [7.71, 4.03, 3.76], "O32": [6.89, 4.81, 6.34], "O33": [3.09, 2.79, 7.92], "O34": [0.94, 1.02, 6.74], "O35": [7.64, 3.45, 0.33], "O36": [2.51, 5.75, 4.5], "O37": [10.19, -0.3, 8.95], "O38": [7.93, 9.89, 9.94], "O39": [8.47, 1.25, 4.09], "O40": [7.17, 4.47, 9.86], "O41": [9.7, 3.88, 11.03], "O42": [3.83, 0.64, 9.33], "O43": [7.16, 6.43, 2.04], "O44": [5.62, 9.14, 5.75], "O45": [0.48, 1.97, 9.48], "O46": [6.55, 2.37, 5.43], "O47": [9.89, 2.95, 1.48], "O48": [4.76, 4.96, 8.35], "O49": [11.25, 4.01, 7.08], "O50": [0.69, 6.78, 6.68], "O51": [2.0, 0.77, -0.49], "O52": [8.05, 7.11, 8.97], "O53": [5.71, 2.35, 10.27], "O54": [11.26, 1.35, 3.76], "O55": [1.95, -0.84, 8.53], "O56": [7.51, 0.28, 1.08], "O57": [3.42, 7.96, 6.87], "O58": [9.55, 10.2, 0.39], "O59": [0.28, 7.05, 3.86], "O60": [8.51, 6.8, -0.02], "O61": [8.97, 4.82, 8.13], "O62": [2.76, 0.8, 4.42], "O63": [4.92, 6.66, 5.15], "O64": [4.0, 4.26, 5.93], "O65": [10.4, 7.92, 9.88], "O66": [4.52, 8.95, 9.31], "O67": [2.79, 6.28, 10.58], "O68": [2.41, 8.95, 11.32], "O69": [0.91, 8.43, 1.08], "O70": [9.02, 3.35, 5.86], "O71": [3.8, 10.9, 1.83], "O72": [0.2, 5.91, 9.16], "O73": [5.77, 7.29, 7.58], "O74": [6.1, 0.27, 3.76], "O75": [1.98, 8.13, 9.0], "O76": [10.45, 9.96, 3.64], "O77": [1.57, 5.7, 2.08], "O78": [9.32, 1.36, 10.7], "O79": [4.89, 0.57, -0.14], "O80": [2.42, 5.34, 7.86], "O81": [9.3, 6.49, 4.73], "O82": [10.82, 4.25, 3.93], "O83": [3.54, 2.85, -0.38], "O84": [6.97, 9.04, -0.13], "O85": [8.25, 8.99, 5.14], "O86": [5.72, 2.57, 1.97], "O87": [-0.79, 8.85, 7.06], "O88": [5.74, 5.06, 0.31], "O89": [2.63, 7.98, 3.17], "O90": [1.11, 3.29, 0.37], "Si91": [7.08, 0.92, 4.85], "Si92": [2.23, 2.15, 0.32], "Si93": [10.29, 5.73, 3.76], "Si94": [9.19, 3.06, 0.0], "Si95": [7.47, 3.69, 5.36], "Si96": [4.91, 7.8, 6.26], "Si97": [8.21, -0.95, 0.35], "Si98": [8.7, 6.79, 1.59], "Si99": [3.6, 4.21, 7.48], "Si100": [6.42, 3.61, 10.97], "Si101": [4.05, 5.35, 4.75], "Si102": [7.13, 9.71, 6.02], "Si103": [10.17, 1.27, 9.29], "Si104": [1.81, 6.64, 3.36], "Si105": [4.61, 1.87, -1.09], "Si106": [2.7, 0.56, 2.85], "Si107": [0.77, 5.55, 7.69], "Si108": [9.69, 3.58, 7.34], "Al109": [4.46, 2.13, 4.13]}}, "gap_in_hse06_ev": 6.01, "gap_in_r2scan_ev": 4.84, "levels": [{"charges": "+3/+2", "above_valence_edge_in_hse06_ev": 3.56, "below_conduction_edge_in_hse06_ev": 2.45, "above_valence_edge_in_r2scan_ev": 2.72}, {"charges": "+2/+1", "above_valence_edge_in_hse06_ev": 3.59, "below_conduction_edge_in_hse06_ev": 2.42, "above_valence_edge_in_r2scan_ev": 2.84}], "vertical_levels": [{"from_charge": "+2", "to_charge": "+3", "above_valence_edge_in_hse06_ev": 1.81, "below_conduction_edge_in_hse06_ev": 4.2}, {"from_charge": "+1", "to_charge": "+2", "above_valence_edge_in_hse06_ev": 0.18, "below_conduction_edge_in_hse06_ev": 5.83}], "u_by_charge_in_hse06_ev": {"+2": 0.03}, "states_in_hse06": [{"charge": "+3", "unpaired_electrons": 0, "lowest_of_the_charges_tried_at_fermi_levels": "below 3.56 eV", "formation_energy_in_r2scan_ev": -7.83, "correction_included_in_hse06_ev": 1.71, "bonds_of_the_added_Al": "O at 1.79, O at 1.81, O at 1.83, O at 2.03 Å", "other_minima": [{"uncorrected_energy_over_this_in_hse06_ev": 0.13, "unpaired_electrons": 0}], "unpaired_electrons_tried_in_either_method": [0], "starts": {"HSE06": 2, "r²SCAN": 13}, "largest_force_ev_per_angstrom": 0.034, "relaxed_positions_of_atoms_that_moved_over_0.15_angstrom": {"Hf1": [1.92, 1.31, 8.55], "Hf2": [3.03, 8.48, 1.02], "Hf3": [9.9, 8.18, 4.91], "Hf5": [9.36, 5.6, 10.04], "Hf8": [3.71, 6.94, 9.15], "Hf10": [5.55, 0.58, 1.78], "Hf11": [1.74, 8.83, 6.85], "Hf12": [9.53, 2.47, 3.58], "Hf13": [9.58, 9.5, 8.39], "Hf15": [0.8, 7.64, 10.55], "Hf16": [6.33, 7.08, 0.26], "O21": [2.54, 9.97, 5.18], "O22": [0.86, 11.07, 2.06], "O24": [9.33, 8.02, 2.54], "O25": [11.21, 6.28, -0.49], "O27": [4.91, 7.95, 1.19], "O28": [2.83, 1.56, 1.53], "O30": [4.79, 4.69, 3.54], "O34": [1.08, 0.98, 6.8], "O36": [2.59, 5.89, 4.4], "O37": [10.4, 0.0, 8.8], "O39": [7.96, 1.17, 3.84], "O40": [7.28, 4.55, 10.04], "O41": [9.67, 3.84, 11.18], "O42": [3.97, 0.66, 9.24], "O43": [7.24, 6.25, 2.11], "O45": [0.47, 2.35, 9.44], "O46": [6.35, 2.35, 5.5], "O47": [9.86, 2.77, 1.57], "O48": [4.64, 5.07, 8.42], "O49": [11.1, 4.28, 6.99], "O50": [0.82, 7.0, 6.61], "O51": [2.01, 1.03, -0.95], "O52": [8.04, 7.0, 9.12], "O54": [10.83, 1.22, 4.16], "O56": [7.3, 0.11, 1.11], "O57": [3.54, 7.82, 7.0], "O58": [9.41, 10.12, 0.62], "O60": [8.6, 6.86, 0.15], "O61": [8.82, 4.82, 8.1], "O62": [2.73, 0.8, 4.13], "O64": [3.8, 4.4, 6.03], "O65": [10.55, 8.6, 9.8], "O67": [2.78, 6.78, 10.95], "O68": [2.32, 9.32, 11.34], "O69": [0.78, 8.49, 0.9], "O70": [8.88, 3.28, 5.83], "O71": [3.58, 10.54, 2.03], "O72": [-0.1, 6.28, 9.01], "O73": [5.96, 7.3, 7.55], "O74": [5.5, 0.14, 4.15], "O76": [10.96, 9.59, 3.91], "O77": [1.64, 5.83, 1.94], "O80": [2.25, 5.42, 8.08], "O81": [9.35, 6.24, 4.79], "O82": [10.8, 4.04, 3.92], "O83": [3.63, 2.96, -0.52], "O84": [7.02, 8.97, -0.27], "O86": [5.69, 2.42, 2.06], "O87": [-0.59, 9.12, 6.81], "O89": [2.53, 8.11, 2.93], "Si91": [6.79, 0.9, 4.9], "Si92": [2.3, 2.23, 0.1], "Si93": [10.39, 5.55, 3.8], "Si95": [7.32, 3.65, 5.4], "Si98": [8.76, 6.72, 1.77], "Si99": [3.43, 4.32, 7.59], "Si103": [10.23, 1.52, 9.28], "Si106": [2.49, 0.4, 2.54], "Si107": [0.66, 5.79, 7.65], "Al109": [3.88, -0.57, 4.54]}}, {"charge": "+2", "unpaired_electrons": 1, "carriers": "on or beside the defect", "lowest_of_the_charges_tried_at_fermi_levels": "above 3.56 eV and below 3.59 eV", "formation_energy_in_r2scan_ev": -5.11, "correction_included_in_hse06_ev": 0.81, "bonds_of_the_added_Al": "O at 1.79, O at 1.90, O at 1.91 Å", "atoms_with_most_spin": [{"atom": "Al109", "spin": 0.64}], "unpaired_electrons_tried_in_either_method": [1], "starts": {"HSE06": 1, "r²SCAN": 21}, "largest_force_ev_per_angstrom": 0.014, "relaxed_positions_of_atoms_that_moved_over_0.15_angstrom": {"Hf1": [1.9, 1.29, 8.56], "Hf2": [2.99, 8.51, 0.93], "Hf3": [9.72, 8.33, 4.78], "Hf4": [0.27, 4.98, 0.98], "Hf5": [9.34, 5.6, 10.05], "Hf6": [2.99, 10.21, 9.7], "Hf10": [5.56, 0.6, 1.77], "Hf13": [9.46, 9.44, 8.37], "Hf15": [0.76, 7.62, 10.56], "Hf16": [6.28, 7.07, 0.27], "O19": [9.9, 5.65, 2.16], "O21": [1.91, 9.65, 5.31], "O22": [0.88, 11.08, 1.78], "O24": [9.27, 8.09, 2.49], "O25": [11.17, 6.32, -0.42], "O27": [4.81, 7.82, 1.21], "O28": [2.89, 1.62, 1.68], "O36": [2.64, 6.07, 4.37], "O37": [10.31, -0.07, 8.83], "O40": [7.29, 4.51, 10.01], "O42": [3.93, 0.72, 9.19], "O43": [7.23, 6.29, 2.1], "O44": [5.43, 9.23, 5.98], "O45": [0.43, 2.28, 9.47], "O47": [10.01, 2.91, 1.57], "O51": [2.06, 1.08, -0.83], "O52": [7.98, 6.98, 9.08], "O53": [5.89, 2.31, 10.23], "O54": [11.26, 1.46, 4.03], "O56": [7.31, 0.21, 0.99], "O57": [3.42, 7.76, 7.0], "O58": [9.36, 10.11, 0.5], "O60": [8.57, 6.87, 0.12], "O61": [8.83, 4.8, 8.1], "O62": [2.76, 0.18, 4.1], "O64": [3.74, 4.45, 5.98], "O65": [10.43, 8.45, 9.72], "O67": [2.75, 6.74, 10.94], "O68": [2.15, 9.22, 11.19], "O69": [0.77, 8.49, 0.94], "O71": [3.63, 10.49, 1.56], "O72": [-0.1, 6.13, 9.08], "O74": [5.97, 0.23, 3.69], "O76": [10.69, 9.83, 3.79], "O77": [1.68, 6.07, 1.92], "O79": [4.83, 0.57, -0.28], "O80": [2.25, 5.35, 8.12], "O83": [3.71, 2.96, -0.47], "O84": [6.93, 8.99, -0.27], "O85": [7.92, 8.89, 5.04], "O87": [-0.74, 9.06, 6.76], "O89": [2.52, 8.36, 3.0], "O90": [1.34, 3.43, 0.51], "Si92": [2.4, 2.27, 0.22], "Si94": [9.28, 2.99, 0.13], "Si98": [8.74, 6.77, 1.74], "Si99": [3.42, 4.28, 7.55], "Si100": [6.54, 3.53, 11.04], "Si102": [6.97, 9.74, 6.02], "Si103": [10.19, 1.46, 9.31], "Si104": [1.82, 6.89, 3.29], "Si105": [4.71, 1.91, -1.22], "Si106": [2.56, 0.25, 2.45], "Si107": [0.64, 5.65, 7.72], "Al109": [3.4, -1.55, 4.6]}}, {"charge": "+1", "unpaired_electrons": 0, "carriers": "on or beside the defect", "lowest_of_the_charges_tried_at_fermi_levels": "above 3.59 eV", "formation_energy_in_r2scan_ev": -2.27, "correction_included_in_hse06_ev": 0.3, "bonds_of_the_added_Al": "O at 1.77, O at 1.83, O at 1.88, Si at 2.38 Å", "unpaired_electrons_tried_in_either_method": [0, 2], "starts": {"HSE06": 2, "r²SCAN": 39}, "largest_force_ev_per_angstrom": 0.016, "relaxed_positions_of_atoms_that_moved_over_0.15_angstrom": {"Hf1": [1.88, 1.31, 8.53], "Hf2": [3.02, 8.5, 0.88], "Hf3": [9.68, 8.34, 4.8], "Hf5": [9.33, 5.6, 10.04], "Hf8": [3.8, 6.99, 8.96], "Hf10": [5.62, 0.57, 1.8], "Hf13": [9.48, 9.46, 8.44], "Hf15": [0.82, 7.55, 10.56], "Hf16": [6.27, 7.11, 0.33], "O19": [9.9, 5.62, 2.18], "O21": [1.61, 9.6, 5.28], "O22": [0.93, 10.98, 1.92], "O23": [5.51, 6.69, 10.19], "O24": [9.28, 8.06, 2.5], "O27": [4.82, 7.83, 1.31], "O28": [2.85, 1.58, 1.76], "O29": [9.35, 2.33, 8.22], "O30": [4.88, 4.8, 3.58], "O36": [2.68, 6.09, 4.35], "O37": [10.33, -0.04, 8.82], "O40": [7.28, 4.52, 10.0], "O42": [3.88, 0.77, 9.24], "O43": [7.25, 6.26, 2.15], "O44": [5.48, 9.36, 6.19], "O45": [0.44, 2.3, 9.47], "O51": [2.03, 1.06, -0.77], "O52": [8.01, 6.98, 9.15], "O54": [11.31, 1.5, 3.96], "O56": [7.37, 0.24, 1.02], "O58": [9.4, 10.12, 0.51], "O60": [8.57, 6.84, 0.14], "O62": [2.82, 0.04, 4.17], "O63": [5.01, 6.85, 5.18], "O64": [3.82, 4.52, 6.0], "O65": [10.53, 8.46, 9.71], "O67": [2.79, 6.79, 10.92], "O68": [2.14, 9.25, 11.22], "O69": [0.78, 8.44, 0.92], "O71": [3.7, 10.47, 1.57], "O72": [-0.06, 6.1, 9.1], "O73": [5.75, 7.21, 7.83], "O76": [10.56, 9.87, 3.78], "O77": [1.67, 5.99, 1.92], "O80": [2.28, 5.39, 8.06], "O83": [3.68, 2.96, -0.36], "O85": [7.86, 8.82, 5.05], "O87": [-0.82, 9.06, 6.79], "O89": [2.46, 8.33, 2.94], "O90": [1.29, 3.38, 0.57], "Si92": [2.37, 2.23, 0.29], "Si93": [10.43, 5.7, 3.81], "Si94": [9.24, 2.98, 0.12], "Si96": [4.39, 8.28, 5.68], "Si98": [8.75, 6.73, 1.75], "Si99": [3.45, 4.29, 7.55], "Si101": [4.14, 5.54, 4.8], "Si103": [10.2, 1.48, 9.31], "Si104": [1.82, 6.84, 3.26], "Si106": [2.62, 0.18, 2.51], "Al109": [3.19, -1.74, 4.69]}}]}